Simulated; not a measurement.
{"formula": "Pb2Cu3Cl8", "space_group": "C2/m", "property": "band gap", "method": {"name": "HSE06, without phonons or spin–orbit coupling", "program": "The DFT code, with its own PAW data", "known_error": "We have no test on such magnets, and in our tests on 44 magnetic insulators of 3d metals HSE06 missed the measured gap by 0.7 eV on average."}, "notes": ["Spin–orbit coupling, which is left out, may narrow or close this gap.", "In our tests on 186 insulators with lead, it took 0.3 eV off the gap in the median, and up to 1.4.", "HSE06 with spin–orbit coupling isn't set up here for magnets.", "The remaining notes are on the crystal's structure and ground state.", "r²SCAN binds monovalent Cu in halides too weakly against divalent Cu and the metal, by 0.3 to 0.5 eV for each Cu atom in our tests against measurement. So it makes the real CuCl, CuBr and CuI unstable, and halides with less Cu too stable.", "Without a U, r²SCAN+rVV10 can turn an insulating oxide or halide with moments into a metal.", "r²SCAN+rVV10 can give a metal moments that are too large, or that the real one lacks, and can choose the wrong order."], "caution": "The crystal's structure or ground state is in some doubt; see the notes after the results.", "structure": {"cell": {"a": 13.638, "b": 6.984, "c": 6.805, "beta": 106.27}, "sites": [["Pb", "4i", 0.2628, 0, 0.8089], ["Cu", "2a", 0, 0, 0], ["Cu", "4h", 0, 0.2514, 0.5], ["Cl", "4i", 0.1008, 0, 0.4131], ["Cl", "4i", 0.3876, 0, 0.5329], ["Cl", "8j", 0.1078, 0.2392, 0.9185]], "relaxed_in": "r²SCAN+rVV10", "starting_structure": "a calculated one from the Alexandria database"}, "values": {"band_gap_eV": 0.11, "gap_type": null, "least_direct_gap_eV": null, "band_gap_with_spin_orbit_eV": null, "sizes_of_the_largest_moments_within_atomic_spheres_μB": {"Cu": 0.63}}, "ground_state": {"method": "r²SCAN+rVV10", "program": "dft", "energy_above_hull_meV_per_atom": 80, "band_gap_eV": 0.0, "magnetic_order": "ferromagnetic", "kind_of_order_is_decided_in_this_method": false}, "notes_on_the_results": {"notes": ["By itself the majority spin has a gap of 2.78 eV, and the minority spin one of 0.11.", "The band edges were sought over the whole zone, but the least direct gap wasn't.", "HSE06's state is the lowest that the DFT code found in a search among other orbitals, spin states and valences, in the ground state's cell and magnetic order.", "It lies 1.0 meV per atom below the state that HSE06 reaches without a search, which has no gap.", "So the result hangs on a very small difference in energy.", "Atoms of Cu whose moments are alike in size in r²SCAN+rVV10, at about 0.27 μB, have from 0.03 to 0.63 μB in it.", "Its electrons have less symmetry than the structure, which wasn't relaxed in that state.", "A distortion would probably widen the gap.", "The search can miss a lower state, and doesn't try orders of the charges or orbitals that need a larger cell.", "The gap is from a k-mesh of 50 points, and changes by under 1% on one of 147.", "The remaining notes are on the crystal's structure and ground state.", "The magnetic order is undecided, since the lowest states are too close to rank with confidence."]}, "run_times": {"this_property": ["HSE06 single point (13 atoms, 50 k-points, spin-polarised): 74 s on 16 vCPUs (Intel Xeon).", "HSE06 search for a lower state of the electrons (13 atoms, 50 k-points, spin-polarised): 14 min on 16 vCPUs (Intel Xeon).", "HSE06 single point with a search for the band edges (13 atoms, 50 k-points, spin-polarised): 59 s on 16 vCPUs (Intel Xeon).", "HSE06 single point with a search for the band edges, on a denser k-mesh (13 atoms, 147 k-points, spin-polarised): 3.2 min on 16 vCPUs (Intel Xeon).", "Together these used 5.3 vCPU-hours."]}}